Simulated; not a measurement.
{"formula": "Ti2TaB6", "space_group": "P6/mmm", "property": "electric field gradients and quadrupole couplings", "method": {"name": "r²SCAN", "program": "dft", "known_error": "In our tests on 74 crystals, 83 quadrupole couplings of various elements lay typically 10% from the measured ones, and within 25% four times in five, though small ones can be far off."}, "notes": ["The gradients are for atoms at rest. Vzz is the tensor's principal value of largest size. A coupling is the size of eQVzz/h, for the isotope's tabulated quadrupole moment Q (Stone, IAEA, INDC(NDS)-0833, 2021).", "Spin–orbit coupling is left out, which can move the gradients at and beside Ta. In our tests it moved some heavy elements' by next to nothing, and Bi's in Bi₂Se₃ by over half."], "caution": "Some of these results are doubtful; see the notes after them.", "structure": {"cell": {"a": 5.281, "c": 3.247}, "sites": [["Ti", "2c", "1/3", "2/3", 0], ["Ta", "1a", 0, 0, 0], ["B", "6k", 0.3356, 0, 0.5]], "relaxed_in": "r²SCAN", "starting_structure": "a calculated one from the Alexandria database"}, "values": {"sites": {"Ti": {"Vzz_1e21_V_per_m2": 1.66, "asymmetry": 0.0, "isotope": "49Ti", "quadrupole_coupling_size_MHz": 9.94, "highest_NQR_line_MHz": 2.13}, "Ta": {"Vzz_1e21_V_per_m2": 11.2, "asymmetry": 0.0, "isotope": "181Ta", "quadrupole_coupling_size_MHz": 855, "highest_NQR_line_MHz": 183}, "B": {"Vzz_1e21_V_per_m2": 0.18, "asymmetry": 0.73, "Vzz_axis": "along c", "isotope": "11B", "quadrupole_coupling_size_MHz": 0.176, "highest_NQR_line_MHz": 0.095}}}, "ground_state": {"method": "r²SCAN", "program": "dft", "energy_above_hull_meV_per_atom": 0, "magnetic_order": "none"}, "notes_on_the_results": {"notes": ["By Löwdin's projections, B's p orbital along the axis of Vzz holds 0.93 electrons, and the two across it 0.87 each on average. These counts move charge from anions to cations, so they compare only between sites with like neighbours, and to about 0.03 electron. In our tests an imbalance of under 0.2 electron followed the gradient poorly.", "At Ti and Ta, a coarser mesh of k-points may change the gradient by up to a quarter, or by 0.04 × 10²¹ V/m² where it is small."]}, "run_times": {"this_property": ["r²SCAN single point with electric field gradients (9 atoms, 6,400 k-points): 9 s on 16 vCPUs (AMD EPYC).", "r²SCAN single point with electric field gradients (9 atoms, 2,880 k-points): 21 s on 4 vCPUs (Intel Xeon).", "r²SCAN single point (9 atoms, 1,500 k-points): 12 s on 4 vCPUs (AMD EPYC).", "Together these used 4.6 vCPU-minutes."]}}